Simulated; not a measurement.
{"series": "Scattering at Ru(10-11), ending in Ru that lies 0.34 Å above the next layer, with about 8 annealed adsorbed atoms on each nm²", "what_changes": "the element", "about": "These values are gathered from the members' own records, and the series may have further members that aren't given here. A pair of members is compared in the methods that have both. The methods disagree on it if two put it in opposite orders, each by more than any stated margin, and it's otherwise too close to tell if one is within that margin. Signs are counted likewise. A percentage is null where the mean size is within the margin. Agreement between methods doesn't show that they're right.", "quantities": [{"quantity": "drift_lost", "methods_and_checks": ["Plane-wave PAW DFT in the DFT code gave the probabilities with which the face reflects each Bloch state at the Fermi level of a half-infinite crystal into each other one. Boltzmann's equation then gave what that costs a current along the face, with the crystal's own band velocities and one mean free path for all states. Nothing is fitted. Structures were relaxed in r²SCAN (with rVV10 under a sheet), in cells about 1 nm wide, but for steps and ordered layers. A learned potential first relaxed any defects and roughness, and annealed or melted any cover that was laid at random, which may have ordered. All methods share those structures. Faces and their endings were chosen by their geometry, and not by their energies. drift_lost is 0 for a face that keeps every electron's velocity along it, and 1 for a diffuse one, and it passes 1 where electrons are turned back. One minus it is the specularity that gives a thick film the same resistivity under Fuchs' boundary condition on this crystal's own Fermi surface. That isn't the one that the free-electron formula would fit, nor the share that keeps its wavevector. The added resistivity times the thickness is for one such face on a film that is much thicker than the mean free path, and doesn't depend on that path. Both are means over the current's directions in the face, unless one is named. A point defect's cross-section is the rise in drift_lost over the flat bare face's, times the area for each defect. The atoms are frozen. Left out are roughness on scales beyond the cell, any conduction by surface states or by a covering layer itself, collisions while an electron lingers at the face, and a thin film's own quantised bands. This method missed its lab check. The main method differed from 14 measured rises in resistivity of thin single-crystal films, of 6 elemental metals, by a factor of 1.8 on average (all too low), with a guessed roughness or cover and the other face diffuse. In the one magnet it was over fourfold too low. It differed from 12 measured effects of covering or roughening a face by a factor of 2.0 on average, and on differences between one metal's covers did hardly better than predicting none. Nearly all of those measurements are from one laboratory. No compound has a firm check. Earlier calculations of scattering at faces missed too. For adsorbates in eight small cells, a cutoff of 570 eV, a thicker slab and a denser self-consistent mesh each moved drift_lost by at most 1.5%, four times the summed k-points by at most 3% (but one bare face's by 7%), and a deeper and finer relaxation by at most 6%. Cells 1.5 times as wide moved it by at most 3% for four rough faces and by +13% for an oxidised one, and raised four lone adsorbates' cross-sections by 0 to 23%. A smearing of 0.2 eV can itself change a face's reflections. Quantum wave packets, in tight-binding models fitted to DFT, were run on wide unrelaxed films 4 to 10 nm thick, with a lifetime of 15 fs. Their rise over the bulk's resistivity was the following multiple of this model's for the same finite film: 1.07 to 1.4 for rough Cu(111) and Cu(100), 1.4 to 1.6 for rough Rh(111), 1.6 to 2.4 for rough Mo(100), 0.8 to 0.9 for flat Cu(111), 1.2 to 1.3 for flat Rh(111), and 1.6 to 1.9 for flat Mo(100). On flat Cu(100) they gave a rise of 2 to 4%, where this model gives under 0.5%."], "members": [{"member": "flat and bare", "r²SCAN": 0.522, "PBEsol": 0.519, "LAK": 0.525}, {"member": "about 8 O atoms on each nm², laid at random and annealed", "r²SCAN": 0.88, "PBEsol": 0.881, "LAK": 0.884}], "agreement": {"margin": 0.02, "all methods": {"on_each_member's_sign": {"agree": 2, "disagree": 0}, "on_each_pair's_order": {"agree": 1, "disagree": 0}}, "PBEsol against r²SCAN": {"on_each_member's_sign": {"agree": 2, "disagree": 0}, "on_each_pair's_order": {"agree": 1, "disagree": 0}, "mean_difference": -0.001, "mean_absolute_difference_as_percent_of_the_mean_size": 0.3, "mean_absolute_difference_in_changes_between_members_as_percent_of_their_mean_size": 1.1}, "LAK against r²SCAN": {"on_each_member's_sign": {"agree": 2, "disagree": 0}, "on_each_pair's_order": {"agree": 1, "disagree": 0}, "mean_difference": 0.0035, "mean_absolute_difference_as_percent_of_the_mean_size": 0.5, "mean_absolute_difference_in_changes_between_members_as_percent_of_their_mean_size": 0.3}}}]}